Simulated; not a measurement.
{"formula": "Hf5TiRu4", "space_group": "P4/mmm", "property": "electric field gradients and quadrupole couplings", "method": {"name": "r²SCAN", "program": "dft", "known_error": "In our tests on 74 crystals, none a known magnet or with a U, 83 quadrupole couplings lay typically 10% from the measured ones, but small ones can be far off, and in four salts with nearly degenerate d orbitals Fe's Mössbauer splittings were mostly 1.6 to 3 times too large."}, "notes": ["The gradients are for atoms at rest. Vzz is the tensor's principal value of largest size. A coupling is the size of eQVzz/h, for the isotope's tabulated quadrupole moment Q (Stone, IAEA, INDC(NDS)-0833, 2021). A site's number counts its element's sites in the structure's order.", "Spin–orbit coupling is left out, which can move the gradients at and beside Hf. In our tests it moved some heavy elements' by next to nothing, and Bi's in Bi₂Se₃ by over half.", "The gradients are those of the magnetic state, whose order, uneven filling of the orbitals or slight distortion can give a site a gradient or an asymmetry that the structure's symmetry forbids. Where it makes a site's atoms differ, the largest is given. An NQR line leaves out the hyperfine field of that order, which would split it.", "The remaining notes are on the crystal's structure and ground state.", "r²SCAN can give a metal moments that are too large, or that the real one lacks, and can choose the wrong order."], "structure": {"cell": {"a": 3.24, "c": 16.621}, "sites": [["Hf", "1a", 0, 0, 0], ["Hf", "2g", 0, 0, 0.1946], ["Hf", "2g", 0, 0, 0.3884], ["Ti", "1d", 0.5, 0.5, 0.5], ["Ru", "2h", 0.5, 0.5, 0.0971], ["Ru", "2h", 0.5, 0.5, 0.291]], "relaxed_in": "r²SCAN", "starting_structure": "a calculated one from the Alexandria database"}, "values": {"sites": {"Hf1": {"Vzz_1e21_V_per_m2": null}, "Hf2": {"Vzz_1e21_V_per_m2": null}, "Hf3": {"Vzz_1e21_V_per_m2": -3.34, "asymmetry": 0.0, "isotope": "177Hf", "quadrupole_coupling_size_MHz": 272, "highest_NQR_line_MHz": 58.4}, "Ti": {"Vzz_1e21_V_per_m2": 3.99, "asymmetry": 0.0, "Vzz_axis": "along c", "isotope": "49Ti", "quadrupole_coupling_size_MHz": 23.8, "highest_NQR_line_MHz": 5.1}, "Ru1": {"Vzz_1e21_V_per_m2": null}, "Ru2": {"Vzz_1e21_V_per_m2": -1.93, "asymmetry": 0.0, "isotope": "101Ru", "quadrupole_coupling_size_MHz": 21.4, "highest_NQR_line_MHz": 6.43}}}, "ground_state": {"method": "r²SCAN", "program": "dft", "energy_above_hull_meV_per_atom": 18, "magnetic_order": "antiferromagnetic"}, "notes_on_the_results": {"notes": ["In 10²¹ V/m², Vzz comes out as −0.06 (asymmetry 0.00) at Hf1, −0.02 (asymmetry 0.00) at Hf2 and −0.89 (asymmetry 0.00) at Ru1. That isn't given as a value, since it changes much with the k-points.", "At Hf3 and Ru2, a coarser mesh of k-points may change the gradient by up to a quarter, or by 0.04 × 10²¹ V/m² where it is small."]}, "run_times": {"this_property": ["r²SCAN single point with electric field gradients, 2 runs (20 atoms, spin-polarised): 56 s (256 k-points) and 1.9 min (588 k-points) on 16 vCPUs (AMD EPYC)."]}}